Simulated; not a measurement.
{"formula": "Mn3O4", "space_group": "I4_1/amd", "property": "the band gap in LAK, TASK, mTASK or HLE17, semilocal stand-ins for a hybrid", "method": {"name": "a meta-GGA made for gaps, starting from the crystal as relaxed in r²SCAN+U (U = 1.7 eV on Mn)", "program": "VASP 6.6.1", "settings": {"functional": "HLE17"}, "run_in": "HLE17", "in_general": "Each meta-GGA is self-consistent on the ground state's structure and magnetic order, without spin–orbit coupling. In our tests against measured gaps, mean errors for s–p semiconductors and wide-gap insulators were: TASK +0.1 and −0.5 eV, mTASK +0.4 and +0.5, LAK −0.2 and −2.4, HLE17 −0.3 and −1.7, and r²SCAN −0.6 and −2.5. All were low for oxides with empty d shells, and TASK averaged −0.7 in oxides and fluorides. VASP gives the levels, and our own scripts find the band edges. Any check in GPAW calls Libxc through a wrapper of our own for LAK and HLE17, and makes some of its PAW files afresh.", "caveats": ["HLE17's authors scaled its exchange and correlation empirically, partly to match semiconductors' measured band gaps, and this crystal may have been among those used."]}, "values": {"band_gap_in_HLE17_in_eV": 1.1, "excess_of_the_least_direct_gap_over_the_band_gap_in_HLE17_in_eV": 0.04}, "structure": {"origin_choice": 2, "cell": {"a": 5.78, "c": 9.48}, "sites": [["Mn", "4a", 0, 0.75, 0.125], ["Mn", "8d", 0, 0, 0.5], ["O", "16h", 0, 0.0277, 0.258]], "relaxed_in": "r²SCAN+U (U = 1.7 eV on Mn)", "starting_structure": "a measured one from the Crystallography Open Database"}, "notes_on_the_results": {"notes": ["Band gap in HLE17, by VASP, on the structure and in the magnetic order that r²SCAN+U gave: 1.10 eV, indirect, from a point near k = (0.36, 0.36, 0.52) to a point near k = (0.48, 0.48, 0.57). At their nearest, the two edges' k-points lie 0.19 Å⁻¹ apart. The least direct gap is 1.14 eV, at a point near k = (0.5, 0.5, 0.4). It has no U, but was started by a run in r²SCAN with one, in the ground state's filling of the d orbitals, and kept that filling. Here k is in the reciprocal axes of the conventional cell.", "Band gap in r²SCAN+U itself, by our DFT code in the ground state: 1.44 eV, indirect, from a point near k = (0.38, 0.34, 0.49) to a point near k = (0.5, 0.5, 0.36).", "Moments within atomic spheres in HLE17: Mn 3.46 to 4.13 μB (r²SCAN+U has 3.35 to 4.03)."]}, "run_times": {"this_calculation": ["VASP, HLE17 ground state and band-edge search, including its r²SCAN+U start (14 atoms, 4×4×4 k-mesh, spin-polarised): 37 min on 16 vCPUs (AMD EPYC)."]}}